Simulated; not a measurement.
{"formula": "K3GdF6", "space_group": "P2_1/c", "property": "the optical frequencies, with the atoms that move in each", "method": {"name": "lattice dynamics at Γ, starting from the crystal as relaxed in vdW-DF-cx", "program": "VASP 6.6.1", "run_in": "vdW-DF-cx", "as_run": ["VASP calculated the vibrations at Γ from displacements in vdW-DF-cx, for the relaxed crystal, in its magnetic order."], "in_general": "The harmonic frequencies at the zone centre of the primitive cell are calculated in the ground state's own method and magnetic order, for a metal or an insulator. They leave out the longitudinal shift, anharmonicity and the rest of the zone, so they can't show that a crystal is stable. Against 15 or more crystals' measurements, r²SCAN's and HSE06's highest frequency was typically 2 or 3% off, more if soft. Our DFT code gives the force constants, or VASP the forces on displaced atoms, from which our own scripts take them. The scripts impose the crystal's symmetry and the acoustic sum rule, and find the modes."}, "notes": ["VASP calculated the vibrations at Γ from displacements in vdW-DF-cx, for the relaxed crystal, in its magnetic order."], "values": {"lowest_optical_vibration_at_Γ_in_cm⁻¹": 30, "highest_vibration_at_Γ_without_the_longitudinal_shift_in_cm⁻¹": 448}, "structure": {"cell": {"a": 6.365, "b": 6.641, "c": 11.019, "beta": 124.31}, "sites": [["K", "2a", 0, 0, 0], ["K", "4e", 0.2255, 0.0554, 0.7445], ["Gd", "2d", 0.5, 0, 0.5], ["F", "4e", 0.1637, 0.1783, 0.4464], ["F", "4e", 0.2541, 0.7268, 0.4245], ["F", "4e", 0.3961, 0.0628, 0.2741]], "relaxed_in": "vdW-DF-cx", "starting_structure": "a calculated one from the Materials Project"}, "notes_on_the_results": {"notes": ["Optical vibrations at Γ in cm⁻¹, each with the element that has the largest share of its kinetic energy: 30 (46% F), 32 (53% F), 51 (60% F), 55 (79% F), 63 (60% Gd), 64 (82% F), 69 (36% Gd), 71 (69% K), 85 (69% F), 86 (59% K), 93 (48% K), 94 (80% K), 95 (66% F), 97 (89% K), 98 (55% F), 102 (61% K), 108 (58% K), 113 (49% F), 122 (66% K), 125 (73% F), 128 (44% K), 128 (55% K), 138 (77% K), 138 (69% K), 139 (43% K), 143 (57% K), 147 (54% K), 148 (57% F), 150 (54% F), 155 (45% K), 159 (53% F), 162 (70% K), 172 (75% F), 175 (77% F), 184 (90% F), 185 (55% F), 194 (56% F), 199 (100% F), 203 (53% F), 205 (72% F), 206 (100% F), 207 (85% F), 211 (95% F), 222 (75% F), 228 (99% F), 334 (85% F), 337 (84% F), 339 (84% F), 346 (100% F), 351 (83% F), 355 (100% F), 356 (100% F), 357 (84% F), 367 (81% F), 380 (99% F), 445 (100% F), 448 (100% F). In a polar crystal these are the transverse frequencies.", "Each element's frequency in cm⁻¹, if one of its atoms moved in every primitive cell, all in step, with the other atoms held, as a root mean square over sites and directions: K 128, Gd 167 and F 242. The root mean square of all the frequencies at Γ, with the three acoustic ones as zero, is 207 cm⁻¹."]}, "run_times": {"this_calculation": ["VASP, vdW-DF-cx forces in one displaced cell for Γ phonons, 30 runs (20 atoms, 24 k-points, spin-polarised): 5.7 to 16 min each on 16 vCPUs, summing to 5.4 h."]}}